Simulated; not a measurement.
{"formula": "Y2Al3Si2", "space_group": "C2/m", "property": "surface energy and work function", "of": {"face": "(0 0 1)", "termination": "Si, with Y at 0.24 Å beneath it as cut"}, "method": {"name": "r²SCAN on a slab", "program": "dft", "known_error": "In our r²SCAN tests, work functions were 0.2 eV too low on average and up to 0.7 (37 faces of 16 crystals), and five elements' mean surface energies within 21% of measurement; compounds' are untested."}, "notes": ["The surface stress is rough: in our test on one face of a metal, it went from 0.8 to 1.9 N/m with the mesh and the thickness.", "The cut breaks 19.5 Y–Si (2.97 Å), 4.9 Si–Si (2.38 Å) and 4.9 Y–Al (3.54 Å) bonds per nm², for the two new faces together.", "The slab is bare and stoichiometric. A learned potential (PET-OMat) chose its cut and starting positions, from which r²SCAN relaxed it. A reconstruction may have been missed, and no other thickness was tried."], "values": {"surface_energy_J_per_m2": 1.25, "work_function_eV": 3.72, "tensile_surface_stress_averaged_over_directions_N_per_m": 2.3, "outer_atoms_move_out_from_slab_middle_A": {"Si": 0.08}}, "structure": {"cell": {"a": 10.169, "b": 4.04, "c": 6.61, "beta": 101.09}, "sites": [["Y", "4i", 0.3797, 0, 0.6778], ["Al", "2a", 0, 0, 0], ["Al", "4i", 0.3066, 0, 0.1317], ["Si", "4i", 0.092, 0, 0.6414]], "relaxed_in": "r²SCAN", "starting_structure": "a measured one from the Crystallography Open Database", "slab": {"atoms": 14, "thickness_A": 13.0, "surface_cell": {"a": 4.04, "b": 5.47, "gamma": 111.7}}}, "ground_state": {"method": "r²SCAN", "program": "dft", "energy_above_hull_meV_per_atom": 0, "magnetic_order": "none"}, "notes_on_the_results": {"notes": ["Another cut of this face gives 1.16 J/m²."]}, "run_times": {"this_property": ["The learned potential PET-OMat, first guess at the structure, which DFT may not use (7 atoms): 8 s on 4 vCPUs (AMD EPYC).", "The learned potential PET-OMat, screening and relaxations of candidate slabs, 3 runs (at most 112 atoms): from 30 s (1 face) to 2.4 min (15 faces) on 16 vCPUs (AMD EPYC), summing to 3.4 min.", "r²SCAN relaxation in a fixed cell, 4 runs (cell with vacuum, 5 steps): from 12 s (14 atoms, 81 k-points) to 42 s (35 atoms, 28 k-points) on 16 vCPUs (AMD EPYC), summing to 2.0 min.", "r²SCAN single point, 8 runs: from 11 s (14 atoms, 196 k-points, cell with vacuum) to 55 s (42 atoms, 54 k-points, cell with vacuum) on 16 vCPUs (AMD EPYC), summing to 3.2 min.", "Together these used 2.3 vCPU-hours.", "These runs were for 4 cuts of its faces together."]}}